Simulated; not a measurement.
{"formula": "Hf2AuC", "space_group": "P6_3/mmc", "property": "Mössbauer parameters", "of": {"nucleus": "197Au"}, "method": {"name": "r²SCAN", "program": "dft", "known_error": "Those of linear gold(I) were 11 to 38% too small, and those of square-planar gold(III) up to 1.9 mm/s off, most of all where the measured one is near zero."}, "notes": ["Spin–orbit coupling is left out, which can move the gradients at and beside Hf and Au. In our tests it moved some heavy elements' by next to nothing, and Bi's in Bi₂Se₃ by over half.", "The line was fitted to shifts from −1.47 to +2.45 mm/s, so one outside that range may be further off."], "caution": "The crystal's structure or ground state is in some doubt; see the notes after the results.", "structure": {"cell": {"a": 3.281, "c": 14.05}, "sites": [["Hf", "4f", "1/3", "2/3", 0.5912], ["Au", "2c", "1/3", "2/3", 0.25], ["C", "2a", 0, 0, 0]], "relaxed_in": "r²SCAN", "starting_structure": "a calculated one, made by putting other elements into a structure from the Materials Project or the Crystallography Open Database and relaxing it with the learned potential PET-OMat"}, "values": {"sites": {"Au": {"isomer_shift_mm_per_s": null, "quadrupole_splitting_mm_per_s": -4.57, "Vzz_1e21_V_per_m2": -43.1, "asymmetry": 0, "Vzz_axis": "along c"}}}, "ground_state": {"method": "r²SCAN", "program": "dft", "energy_above_hull_meV_per_atom": 66, "magnetic_order": "none"}, "notes_on_the_results": {"notes": ["The parameters are for atoms at rest. Velocities are for the γ ray of 77.3 keV. The splitting has the sign of eQVzz, for the ground level's tabulated quadrupole moment Q of +547 mb (Stone, IAEA, INDC(NDS)-0833, 2021).", "At Au the isomer shift comes out as +5.88 mm/s.", "By Löwdin's projections in the DFT code, Au's d orbitals hold 9.56 electrons, and dxy + dx²−y² − (dxz + dyz)/2 − dz² is +0.09, with z along the axis of Vzz. These counts move charge from anions to cations, so they compare only between sites with like neighbours, and to about 0.03 electron. A positive imbalance makes Vzz more positive, but uneven p orbitals, which aren't counted, often outweigh it.", "The isomer shift is against a source in Pt, from the density at the nucleus by a straight line that is fitted to the measured shifts of 12 sites. It misses those by nearly a fifth of their range, so the shift isn't given as a value.", "The remaining notes are on the crystal's structure and ground state.", "Another structure of this formula, one from OQMD in space group Cmcm, lies 61 meV per atom below the crystal."]}, "run_times": {"this_property": ["r²SCAN single point with electric field gradients (8 atoms, 3,750 k-points): 97 s on 4 vCPUs (Intel Xeon).", "r²SCAN single point with electric field gradients on a coarser k-mesh as a check (8 atoms, 1,805 k-points): 46 s on 4 vCPUs (Intel Xeon).", "r²SCAN single point (8 atoms, 900 k-points): 40 s on 4 vCPUs (Intel Xeon).", "Together these used 12 vCPU-minutes."]}}